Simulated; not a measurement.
{"fragment": "SiH2N(CH3)2", "formula": "SiC2H8N", "face": "W(110)", "about": "Part of a network of reactions for the thermal atomic layer deposition of W on itself. The slab was cut from the crystal at rev-vdW-DF2's lattice (a = 3.172 Å), and is 6.7 Å thick, with its lowest 50% of atoms held. In rev-vdW-DF2's tests of this slab with Cl, CO and an adatom, a finer k-mesh than the energies' moved an energy of adsorption by up to 0.04 eV (2.1%), a wider cell (where the site was the same) by 0.010 eV (0.5%), and more held layers by 0.02 eV (0.8%), where the percentages are of those energies' mean size.", "method": "Plane-wave PAW DFT. rev-vdW-DF2 made the structures and vibrations, from starts that learned potentials proposed, and r²SCAN+rVV10, optB88-vdW and RPBE are single points on those structures. optB88-vdW is close kin to rev-vdW-DF2, so their agreement shows little, and RPBE has no dispersion, so it binds large fragments too weakly. A star marks what is adsorbed. Each fragment is alone in its cell on a clean face, where a film that grows is crowded and rough. Energies are electronic, with no zero-point energy unless they say so. The slab is W64, with its lowest 32 atoms held, in a cell of 1.14 nm² by 25 Å, with a dipole correction. Its k-mesh is 3×3 for structures and 3×3 for energies, which are extrapolated from a Gaussian smearing of 0.2 eV. Each energy had a search for lower electronic states. rev-vdW-DF2's also tested for a magnet, and the other methods have spin only where it found one. Free molecules and solids were relaxed in rev-vdW-DF2 too, in cells and meshes of their own, and each method has one cutoff for them and the slab. Atoms count as bonded within 1.22 times the sum of their covalent radii plus 0.1 Å, and hollows of different stacking aren't told apart. Wavenumbers are with the slab held still, so by the reduced mass the stretch of a bond to one of its atoms is too low, by up to about half where that atom is much the lighter.", "search": "The learned potential PET-MAD relaxed 112 starts, which were made by docking it at random sites. It then tried 64 changes to the lowest. Another learned potential relaxed 144 more starts. DFT relaxed 5 of the proposed structures.", "known_errors": ["Against 9 binding energies of H, O and small molecules on Ru, Rh and Ir, derived from measurements, the mean absolute error was 0.33 eV (29% of the mean size) in rev-vdW-DF2, 0.49 (43%) in r²SCAN+rVV10, 0.33 (29%) in optB88-vdW and 0.29 (25%) in RPBE. In rev-vdW-DF2, all of them were too strong. RPBE's error is mostly that of NH₃ and two alkanes, which it binds too weakly or not at all. In rev-vdW-DF2, 7 differences between them of over 0.2 eV (0.61 on average) were 25% off, and 100% had the right sign. So rev-vdW-DF2 missed our pass mark (0.2 eV and 25%, with differences under 50% off and 85% right in sign). Trends between faces are barely tested. No measured case had a halogen, a precursor or a large ligand, or was on Mo or a compound.", "A random 75 early fragments were searched again, about three times as hard and from another seed. In rev-vdW-DF2 that found a state over 0.1 eV lower (3% of a mean formation energy) in 6 of them, by at most 0.8 eV. The larger ones among them had had about 50 to 65 starts on PET-MAD, where later ones have 112."], "first_starts_that_became_something_else_on_PET-MAD": {"SiHN(CH3)2* + H*": 32, "SiN(CH3)2* + 2 H*": 7}, "formation_energy_eV": {"reaction": "2 CH4(g) + NH3(g) + SiH4(g) → SiH2N(CH3)2* + 3.5 H2(g)", "rev-vdW-DF2": -1.19, "r²SCAN+rVV10": -1.32, "optB88-vdW": -1.09, "RPBE": 0.43, "range": "1.75 eV, 174% of their mean size (0.23 eV without RPBE)", "signs": "differ, but only by RPBE's"}, "in_rev-vdW-DF2": {"bonded": "N to 1 W; Si to 3 W; H to 1 W", "bonds_to_the_slab_Å": {"N5–W(s)": [2.28], "Si10–W(s)": [2.52, 2.61, 2.75], "H12–W(s)": [1.86]}, "own_bonds_Å": {"C1–N5": 1.48, "N5–C6": 1.48, "N5–Si10": 1.87, "Si10–H11": 1.51, "Si10–H12": 1.69}, "bader_charge_e": -0.43, "bader_charges_e": {"C1": 0.29, "N5": -1.35, "C6": 0.3, "Si10": 1.46}, "work_function_eV": {"clean": 5.02, "with_it": 4.37}, "d_band_centre_of_the_bonded_atoms_when_clean_eV": 0.0, "largest_move_of_a_slab_atom_Å": 0.15, "wavenumbers_cm-1": "86 105 149 193 219 263 266 301 327 358 438 492 529 583 739 895 1004 1069 1099 1127 1191 1192 1371 1397 1406 1423 1427 1438 1507 2052 2888 2891 2949 2951 2981 2984", "poses_and_their_eV_above_it_on_the_structures_mesh": [["N to 1 W; Si to 3 W; H to 1 W", 0.0], ["Si to 3 W; H to 1 W (×2)", 0.12]], "structure_Å": "C1 0.00 0.00 3.15; H2 -0.88 0.67 3.09; H3 0.87 0.52 2.71; H4 0.21 -0.23 4.21; N5 -0.27 -1.25 2.40; C6 -1.33 -1.98 3.12; H7 -1.51 -2.96 2.66; H8 -1.03 -2.14 4.18; H9 -2.27 -1.41 3.10; Si10 1.29 -2.21 2.00; H11 1.87 -2.48 3.37; H12 0.52 -3.70 1.90; W(s) -0.40 -1.10 0.14; W(s) 0.56 -3.76 0.04; W(s) 2.41 -1.13 0.02"}, "run_times": ["a search for a fragment's poses with the learned potential PET-MAD (76 atoms): 347 s on 16 vCPUs (Intel Xeon).", "relaxations with a learned potential, and not DFT (76 atoms): 23 s on one shared H100.", "rev-vdW-DF2 relaxation of a slab, 6 runs (64 to 76 atoms): 78 to 669 s each on 16 vCPUs (AMD EPYC, Intel Xeon).", "rev-vdW-DF2 single point on a slab, with a search for lower electronic states, 3 runs (64 to 76 atoms): 122 to 322 s each on 16 vCPUs (AMD EPYC, Intel Xeon).", "r²SCAN+rVV10 single point on a slab, with a search for lower electronic states, 2 runs (64 to 76 atoms): 151 to 329 s each on 16 vCPUs (AMD EPYC, Intel Xeon).", "optB88-vdW single point on a slab, with a search for lower electronic states, 2 runs (64 to 76 atoms): 45 to 93 s each on 16 vCPUs (AMD EPYC, Intel Xeon).", "RPBE single point on a slab, with a search for lower electronic states, 2 runs (64 to 76 atoms): 29 to 135 s each on 16 vCPUs (AMD EPYC, Intel Xeon).", "rev-vdW-DF2 force constants of an adsorbate by finite differences in the DFT code, 2 runs (76 atoms): 995 to 1,375 s each on 16 vCPUs (AMD EPYC)."]}